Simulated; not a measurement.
{"formula": "NaFe4Sb12", "space_group": "Im-3", "property": "magnetic moments under pressure", "method": {"name": "r²SCAN, from cells of slightly less and more volume with the shape and atoms relaxed, at 0 K", "program": "dft", "known_error": "In our tests of r²SCAN on three strongly magnetic metals, the net moment's fall with pressure was within 12% of the measured one in two of them, but three times too small in YFe₂, and in 29 crystals whose d ln m/d ln V was 1 or more, another meta-GGA found no magnetic order in half, and typically differed by a factor of two in the rest."}, "notes": ["The values leave out spin–orbit coupling.", "The remaining notes are on the crystal's structure and ground state.", "r²SCAN puts the magnetic metals Cr, Fe and Co too low in energy beside many of their compounds, so one that has been made can seem unstable, most of all where that element is among its competing phases.", "r²SCAN can give a metal moments that are too large, or that the real one lacks, and can choose the wrong order."], "values": {"log_moment_slope_with_log_volume": 3.05, "hydrostatic_bulk_modulus_GPa": 70.5}, "measured": ["The measured bulk modulus is 94 ± 7 GPa, at room temperature, by x-ray diffraction under pressure, on a powder (de Abrantes et al., arXiv:2203.14821, 2022).", "A bulk modulus that is fitted to volumes under pressure depends on how fast the fit lets it rise with pressure, and can be off by several per cent. At room temperature it also tends to lie below its value at 0 K.", "Measured: bulk modulus 94 GPa (filled skutterudite, 300 K, high-pressure synchrotron powder XRD).", "Measured: bulk modulus 85 GPa (filled skutterudite, compression to 9.5 GPa)."], "structure": {"cell": {"a": 9.22}, "sites": [["Na", "2a", 0, 0, 0], ["Fe", "8c", 0.25, 0.25, 0.25], ["Sb", "24g", 0, 0.1587, 0.3376]], "relaxed_in": "r²SCAN", "starting_structure": "a calculated one from the Materials Project"}, "ground_state": {"method": "r²SCAN", "program": "dft", "energy_above_hull_meV_per_atom": 37, "magnetic_order": "antiferromagnetic"}, "notes_on_the_results": {"notes": ["With 2% less and more volume (steps of 0.02 in ln V), and the shape and atoms relaxed, in the same magnetic order, the pressure changes by +1.50 and −1.32 GPa, which is a bulk modulus of 70.5 GPa.", "The integral of the spin density's size, which is 0.47 μB per atom, changes by −5.89% when squeezed and by +6.31% when stretched, so d ln m/d ln V is 3.05."]}, "run_times": {"this_property": ["r²SCAN relaxation in a fixed cell, 3 runs (34 atoms, 128 k-points, spin-polarised): from 73 s (2 steps) to 2.2 min (3 steps) on 16 vCPUs (AMD EPYC), summing to 5.6 min."]}}